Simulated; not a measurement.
{"formula": "Ca2Mn3O8", "space_group": "C2/m", "property": "surface energy and band edges", "of": {"face": "(1 1 0)", "termination": "O, with O at 0.38 Å and Ca at 0.62 Å beneath it as cut"}, "method": {"name": "r²SCAN+U (U = 1.7 eV on Mn) on a slab, with HSE06 for the band edges that are marked so", "program": "dft", "known_error": "Magnets with a gap are untested, and on ten faces of other crystals ionisation energies were on average 0.8 eV too low in r²SCAN and 0.4 eV off in HSE06, and up to 1.7 and 1.1 too low. No slab in those tests had a U."}, "notes": ["The slab was started in the crystal's magnetic order, and no other was tried at the face.", "The band edges are the crystal's own, and leave out the face's states in the gap.", "The moments are sizes, for each element's outermost atoms, however deep those lie. Each is within a sphere whose radius is about 0.4 of its atom's shortest bond, so a change in that bond at the face changes the value by that alone.", "The cut breaks 6.8 Ca–O (2.26 Å) and 6.8 Mn–O (1.86 Å) bonds per nm², for the two new faces together.", "With a U, the d or f electrons at a face may have several states, and no other was sought.", "The slab is bare and stoichiometric. A learned potential (PET-OMat) chose its cut and starting positions, from which r²SCAN+U relaxed it, with its middle held. A reconstruction may have been missed.", "The remaining notes are on the crystal's structure and ground state.", "In our tests on oxides, the gap in r²SCAN with a U missed measured ones by 0.5 eV on average, and was about as often too wide as too narrow.", "r²SCAN+U can choose the wrong magnetic order, or give one to a crystal that really has none."], "caution": "The crystal's structure or ground state is in some doubt; see the notes after the results.", "values": {"surface_energy_J_per_m2": 1.2, "ionisation_energy_eV": 5.87, "electron_affinity_eV": 3.83, "ionisation_energy_hse06_eV": 6.74, "electron_affinity_hse06_eV": 3.39, "gap_at_face_eV": 1.36, "filled_surface_states_above_valence_top_eV": 0.43, "empty_surface_states_below_conduction_bottom_eV": 0.24, "tensile_surface_stress_averaged_over_directions_N_per_m": 1.2, "outer_atoms_move_out_from_slab_middle_A": {"O": -0.15}, "moment_within_spheres_of_topmost_atoms_μB": {"Mn": 2.39}, "their_moment_within_spheres_in_the_crystal_μB": {"Mn": 2.6}}, "structure": {"cell": {"a": 11.019, "b": 5.841, "c": 4.948, "beta": 109.65}, "sites": [["Ca", "4i", 0.2758, 0, 0.8347], ["Mn", "2a", 0, 0, 0], ["Mn", "4h", 0, 0.2588, 0.5], ["O", "4i", 0.0965, 0, 0.4023], ["O", "4i", 0.3973, 0, 0.5421], ["O", "8j", 0.1004, 0.2223, 0.8912]], "relaxed_in": "r²SCAN+U (U = 1.7 eV on Mn)", "starting_structure": "a measured one from the Crystallography Open Database", "slab": {"atoms": 52, "thickness_A": 20.4, "surface_cell": {"a": 4.95, "b": 6.24, "gamma": 107.3}}}, "ground_state": {"method": "r²SCAN+U", "program": "dft", "energy_above_hull_meV_per_atom": 0, "magnetic_order": "ferromagnetic", "kind_of_order_is_decided_in_this_method": false}, "notes_on_the_results": {"notes": ["The remaining notes are on the crystal's structure and ground state.", "The magnetic order is undecided, since the lowest states are too close to rank with confidence.", "The gap depends on the order: in r²SCAN+U and on the same k-points, another state, with opposed spins and no net moment, has a gap that is 0.08 eV wider."]}, "run_times": {"this_property": ["The learned potential PET-OMat, first guess at the structure, which DFT may not use (13 atoms): 9 s on 4 vCPUs (Intel Xeon).", "The learned potential PET-OMat, screening and relaxations of candidate slabs, 3 runs (at most 96 atoms): from 44 s (1 face) to 5.6 min (15 faces) on 16 vCPUs, summing to 7.8 min.", "r²SCAN+U relaxation in a fixed cell, 6 runs (spin-polarised, cell with vacuum): from 24 s (26 atoms, 12 k-points, 5 steps) to 67 s (78 atoms, 9 k-points, 4 steps) on 16 vCPUs, summing to 4.5 min.", "r²SCAN+U single point, 5 runs (spin-polarised): from 13 s (13 atoms, 81 k-points) to 58 s (52 atoms, 9 k-points, cell with vacuum) on 4 vCPUs, summing to 2.1 min.", "r²SCAN+U single point, 7 runs (spin-polarised, cell with vacuum): from 16 s (39 atoms, 6 k-points) to 57 s (78 atoms, 9 k-points) on 16 vCPUs (AMD EPYC), summing to 3.6 min.", "r²SCAN+U single point with band energies, 3 runs (spin-polarised, cell with vacuum): from 51 s (39 atoms, 20 k-points, bands at 28 k-points) to 2.2 min (78 atoms, 9 k-points, bands at 20 k-points) on 16 vCPUs (AMD EPYC), summing to 5.2 min.", "r²SCAN+U single point with band energies (13 atoms, 48 k-points, bands at 1 k-point, spin-polarised): 12 s on 4 vCPUs (AMD EPYC).", "HSE06 single point with band energies (13 atoms, 48 k-points, bands at 4 k-points, spin-polarised): 25 s on 16 vCPUs (AMD EPYC).", "HSE06 single point, 3 runs (spin-polarised, cell with vacuum): from 12 min (26 atoms, 9 k-points) to 41 min (52 atoms, 4 k-points) on 16 vCPUs (AMD EPYC), summing to 73 min.", "Together these used 25 vCPU-hours.", "These runs were for 3 cuts of its faces together."]}}